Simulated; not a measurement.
{"formula": "CeCuOTe", "space_group": "P2_1/m", "property": "magnetic ground state among collinear orders", "method": {"name": "r²SCAN", "program": "dft", "known_error": "On compounds of Ce, Yb and the actinides in our tests, it told rightly whether a magnet has a net moment or is an antiferromagnet in 29 of 41, and gave moments to 30 of 43 that have no magnetic order."}, "notes": ["The moments are spins alone, and a site's is that within a sphere whose radius is about 0.4 of its atom's shortest bond.", "The values with spin–orbit coupling rest on a further run, with no atom moved and the spins started along c. All the others leave it out. A small change in Ce's spin doesn't show that the coupling matters little.", "r²SCAN leaves the 4f electron of trivalent Ce at the Fermi level, which can make an insulator a metal. A partly filled 4f shell has several states in r²SCAN, and a calculation can end in one that is up to 0.1 eV per atom above the lowest.", "Beside the open 4f shell of trivalent Ce, Eu or Yb, the gap in r²SCAN usually opens at the 4f levels, and was 4 to 8 times too narrow in our tests on five oxides.", "The moment on Ce is the spin alone, without the orbital moment, which opposes the spin and is usually larger."], "caution": "Some of these results are doubtful; see the notes after them.", "values": {"magnetic_order": "ferromagnetic", "kind_of_order_is_decided_in_this_method": false, "net_moment_μB_per_formula_unit": 1.0, "magnetisation_T": 0.15, "site_moments_μB": {"Ce": 0.93}, "with_spin_orbit": {"sizes_of_spin_moments_μB": {"Ce": 0.92}, "net_spin_moment_μB_per_formula_unit": 0.99}, "without_it_on_the_same_k_points": {"sizes_of_spin_moments_μB": {"Ce": 0.93}, "net_spin_moment_μB_per_formula_unit": 1.0}, "list_of_orders_from_another_structure_or_filling": [{"order": "spins opposed in 1/4 of the Ce–Ce pairs at 3.75 Å, half at 4.12 Å and 1/4 at 7.63 Å", "energy_meV_per_magnetic_atom": -85}, {"order": "spins opposed in half of the Ce–Ce pairs at 3.75 Å, half at 4.12 Å and half at 7.63 Å", "energy_meV_per_magnetic_atom": -18.4}, {"order": "spins opposed in none of the Ce–Ce pairs at 3.75 Å, none at 4.12 Å and all at 7.63 Å", "energy_meV_per_magnetic_atom": -8.9}, {"order": "spins opposed in half of the Ce–Ce pairs at 3.75 Å, all at 4.12 Å and half at 7.63 Å", "energy_meV_per_magnetic_atom": -7.2}, {"order": "parallel spins", "energy_meV_per_magnetic_atom": 0}, {"order": "spins opposed in all of the Ce–Ce pairs at 3.75 Å, none at 4.12 Å and none at 7.63 Å", "energy_meV_per_magnetic_atom": 4.1}]}, "structure": {"cell": {"a": 4.149, "b": 4.136, "c": 9.338, "beta": 91.48}, "sites": [["Ce", "2e", 0.2372, 0.25, 0.3752], ["Cu", "2e", 0.7878, 0.25, 0.0011], ["O", "2e", 0.7503, 0.25, 0.4983], ["Te", "2e", 0.2685, 0.25, 0.8245]], "relaxed_in": "r²SCAN", "starting_structure": "a calculated one from the Materials Project"}, "ground_state": {"method": "r²SCAN", "program": "dft", "energy_above_hull_meV_per_atom": 14}, "notes_on_the_results": {"notes": ["By their coarse meshes of k-points, the list's energies can be several meV off.", "The crystal's relaxation began in space group P4/nmm with 8 atoms in the primitive cell, and didn't keep that symmetry.", "The magnetic order is undecided, since an order that lay near or below parallel spins in rougher runs has no final run on this structure. The values are for the lowest that has one.", "This is the lowest state found from eight collinear starts. The list's distances and energies, per Ce, are from rougher runs with fewer k-points, on the structure to which parallel spins first relaxed. With the two compared states relaxed and with the full k-points, the best other state (spins opposed in all of the pairs at 3.75 Å, none at 4.12 Å and all at 7.63 Å) lies 1.6 meV per Ce higher. The list leaves out further states, from +4.3 up. In the list, the state at 0 is a metal.", "Parallel spins gain 95 meV per Ce by a distortion that changes the crystal's symmetry, to which an opposed order led. Much of that gain may come from another filling of the f orbitals, and not from the atoms' moves.", "Another order, which lay 8.9 meV per Ce below parallel spins in the rougher runs, has no final run on this state's structure. So their lead may be smaller.", "The list is from before parallel spins gained 95 meV per Ce, so its differences hold much of that gain, and aren't couplings of the spins."]}}